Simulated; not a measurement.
{"formula": "K2PaF6", "space_group": "P-62m", "property": "Bader charges", "method": {"name": "r²SCAN, with Bader's analysis of the density", "program": "our DFT code", "known_error": "In our tests on over 100 crystals, our DFT code's and VASP's mean charges of an element differed by 0.01 e in the median, and by about 0.3 e at most, in perchlorates, where our DFT code's match a calculation with all the electrons."}, "notes": ["A Bader charge is not an oxidation state: in a salt it's usually smaller, and in an alloy it also counts how the atoms share the space.", "Our own script averages the atoms' charges, and gives any maximum of the density on a bond between two like atoms of a non-metal or metalloid to those atoms.", "The values leave out spin–orbit coupling.", "The remaining notes are on the crystal's structure and ground state.", "Few compounds of Pa have been made, so a missing competing phase is likelier than usual.", "A partly filled 5f shell has several states in r²SCAN, and a calculation can end in one that is up to 0.1 eV per atom above the lowest, with another gap and another ranking of the magnetic orders.", "r²SCAN puts the filled 5f levels of protactinium too high and the empty ones too low, so the real gap may be much wider than r²SCAN's, as it was by 1.5 to 2 eV in our tests of three dioxides.", "With spin–orbit coupling a gap in r²SCAN is usually too narrow, so it needn't be nearer the real one than the gap without.", "r²SCAN can choose the wrong magnetic order, or give one to a crystal that really has none."], "caution": "The crystal's structure or ground state is in some doubt; see the notes after the results.", "values": {"mean_charges_e": {"K": 0.9, "Pa": 2.95, "F": -0.79}, "mean_basin_volumes_Å3": {"K": 18.3, "Pa": 16.0, "F": 14.5}}, "structure": {"cell": {"a": 6.565, "c": 3.741}, "sites": [["K", "2c", "1/3", "2/3", 0], ["Pa", "1b", 0, 0, 0.5], ["F", "3f", 0.23, 0, 0], ["F", "3g", 0.6537, 0, 0.5]], "relaxed_in": "r²SCAN", "starting_structure": "a calculated one from the Open Quantum Materials Database"}, "ground_state": {"method": "r²SCAN", "program": "our DFT code", "energy_above_hull_meV_per_atom": 0, "magnetic_order": "antiferromagnetic"}, "notes_on_the_results": {"notes": ["The remaining notes are on the crystal's structure and ground state.", "The ground state's moments on protactinium are the spins alone, without the orbital moments that spin–orbit coupling brings. The real moments on protactinium, and their order, may be quite different, or they may vanish.", "The ground state's band edges weren't searched for again with spin–orbit coupling, so its gap with that may be too wide."]}, "run_times": {"this_property": ["Our DFT code, r²SCAN single point with Bader charges (36 atoms, 144 k-points, spin-polarised): 9.8 min on 16 vCPUs (Intel Xeon)."]}}